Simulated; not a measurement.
{"material": "amorphous SiO₂/largely crystalline HfO₂ with an oxide layer of 75% Ag and 25% B", "family": "dipole layers between amorphous silica and largely crystalline hafnia", "design": {"dopant": "B", "codopant": "Ag", "share": 75}, "added_cations_1e14_per_cm2": {"Ag": 5.44, "B": 1.81}, "method": "Learned potentials made this structure. NEP89 quenched the two films, and PET-MAD relaxed them, and then, with every mass set to 25 u, melted the middle of the stack at 5000 K, held it at 3200 K for 4.5 ps, cooled it to 1400 K in 9 ps and then to 100 K, and relaxed it. r²SCAN at 500 eV (PAW, Γ point, dipole correction) then relaxed it for up to 12 steps, towards 0.12 eV/Å. Atoms tagged 0 stayed where the potentials put them, and those tagged 2 moved as one body. The undoped stacks' and crystalline oxides' values were calculated beforehand in the DFT code, with the same PAW files. A threshold shift is the vacuum step of a blank, which is the same stack with a layer of HfO₂, less this stack's.", "check_against_measurements": "This method missed its check: for six elements, differences between mean shifts were 0.32 V off, where 0.25 was allowed and predicting no change gives 0.44. That supports a large change's direction, and not its size. The other quantities are unchecked. No measured shift was compared for Ag. No measured shift was compared for B.", "limits": "There is no silicon channel, gate metal or fixed charge, and the layer was put at the interface by hand. The potentials have no explicit long-range electrostatics. PET-MAD's energies favour large dipoles more than r²SCAN's do, so it probably exaggerates differences between layers. The slab's free faces can set its gap. The melt's height is fixed by an assumed volume for each oxide, which the added thickness mostly repeats.", "note": "This is one small glass. Its step scatters from glass to glass by 0.6 to 1.2 V, depending on the layer, so only the mean of many is a prediction. A state's shares are as the DFT code divides it among the atoms, and another division would give other shares.", "zero_of_the_shifts": "The blank only adds HfO₂ to HfO₂, which should shift nothing, yet its vacuum step lies 0.26 ± 0.05 V from that of the stack with no layer, for an unknown cause. So the zero of these shifts is unsure by about that much, and those from the blank were mostly more negative than the measured ones.", "threshold_shift_of_all_cells_V": {"mean": -0.777, "standard_error": 0.094, "cells": 124, "mean_from_the_stack_with_no_layer": -0.51}, "r2SCAN": {"vacuum_step_hafnia_less_silica_eV": -0.31, "slab_gap_eV": 2.429, "highest_filled_state_shares": {"O": 0.33, "Si": 0.01, "Hf": 0.01, "B": 0.0, "Ag": 0.64}, "lowest_empty_state_shares": {"O": 0.41, "Si": 0.02, "Hf": 0.05, "B": 0.01, "Ag": 0.52}, "threshold_shift_V": -1.317, "largest_force_left_eV_per_angstrom": 0.112, "dopants": {"Ag": {"effective_coordination_number": 2.76, "oxygen_bond_angstrom": 2.25, "share_of_its_oxygens_on_Si": 0.6, "share_of_its_oxygens_on_Hf": 0.67}, "B": {"effective_coordination_number": 2.99, "oxygen_bond_angstrom": 1.369, "share_of_its_oxygens_on_Si": 0.33, "share_of_its_oxygens_on_Hf": 0.67}}, "Si_O_Si_bridges": 42, "oxygens_on_one_Si": 12, "O_O_bonds": 0}, "structure_from_the_learned_potentials": {"cell_angstrom": [10.5, 10.5, 29.0], "elements": "O O O Si O Si Si Si O O O O O O Si O Si Si O O O O O O Si O Si O O Si Si Si O Si O O O Si Si O O O O O O O O Si O O O Si O Si O O O O O O Si O Si O Si O Si O Si O Si O O O O O O O Hf O O O O O O Hf Hf Hf O Hf O Hf O O Hf O O O O O O O O O O Hf O O Hf O O O O Hf O Hf Hf O O O O Hf O Hf O O Hf O O O Hf Hf O O Hf Hf Hf Hf O Hf Hf O O Hf B B Ag Ag O Ag Ag O O O Ag O O Ag", "tags": "10100011111111100111100011000101010111110011101110101110000000100111000011211211212212221111122212121121122211221111222221211221111121222221222111111111111111", "positions_angstrom": [[6.618, 7.717, 11.535], [4.009, 0.845, 6.017], [4.454, 1.165, 10.918], [4.506, 9.771, 6.132], [3.148, 3.468, 6.484], [2.521, 4.906, 7.081], [3.261, 5.115, 10.069], [9.241, 2.945, 9.455], [5.192, 9.867, 12.649], [9.56, 5.382, 11.225], [8.613, 1.671, 13.535], [10.469, 0.693, 11.807], [1.75, 5.425, 10.59], [8.972, 7.618, 12.726], [9.916, 4.364, 18.601], [4.399, 2.02, 8.377], [7.486, 9.611, 6.324], [3.666, 2.062, 9.911], [0.013, 5.775, 18.042], [2.183, 1.418, 10.265], [6.642, 1.522, 11.891], [7.993, 0.663, 6.182], [10.472, 0.589, 6.567], [8.596, 8.468, 5.909], [5.67, 0.272, 11.412], [6.912, 5.437, 10.554], [9.773, 7.464, 6.465], [3.448, 8.718, 5.421], [9.188, 4.302, 8.594], [4.632, 2.551, 15.024], [3.411, 1.947, 7.08], [8.088, 4.618, 11.283], [0.634, 7.739, 5.576], [0.97, 1.847, 11.22], [2.069, 1.305, 7.738], [3.412, 2.439, 13.901], [8.088, 9.961, 12.173], [8.11, 8.413, 11.641], [0.518, 6.273, 11.259], [8.105, 3.181, 10.54], [2.666, 6.396, 6.373], [0.243, 10.16, 8.962], [8.745, 8.588, 10.14], [3.646, 3.593, 10.442], [1.466, 2.673, 12.535], [9.349, 5.873, 6.392], [6.002, 9.892, 10.051], [9.291, 0.312, 12.886], [0.569, 7.705, 10.443], [8.902, 1.745, 8.46], [6.087, 2.478, 14.269], [9.834, 4.478, 7.106], [4.364, 6.1, 10.803], [7.197, 2.414, 13.097], [0.12, 2.815, 10.252], [1.863, 9.152, 7.261], [10.144, 7.732, 8.042], [6.03, 9.548, 5.551], [9.42, 3.087, 6.301], [0.948, 4.583, 7.255], [9.185, 1.55, 6.86], [3.348, 5.159, 8.438], [5.872, 6.681, 10.507], [7.209, 9.273, 7.886], [2.166, 7.961, 6.147], [4.436, 1.22, 15.99], [10.192, 8.617, 9.399], [7.693, 4.014, 12.795], [1.078, 0.036, 7.622], [4.611, 9.432, 7.73], [5.838, 8.989, 8.684], [5.655, 7.423, 9.073], [5.74, 2.673, 17.963], [0.891, 6.387, 15.523], [1.75, 4.31, 23.527], [1.453, 3.641, 14.651], [8.402, 7.762, 19.855], [4.189, 0.801, 23.577], [2.002, 2.495, 19.416], [10.115, 3.47, 17.234], [1.786, 2.564, 21.57], [0.773, 0.729, 19.848], [1.749, 0.81, 23.523], [7.002, 7.805, 23.528], [3.301, 8.394, 18.407], [5.627, 4.305, 22.054], [0.379, 4.307, 22.051], [8.295, 6.054, 23.151], [0.428, 3.852, 19.766], [7.057, 2.636, 19.526], [8.742, 9.431, 17.955], [2.218, 7.657, 16.524], [1.687, 8.684, 14.739], [4.192, 4.303, 23.578], [5.627, 0.803, 22.054], [9.44, 0.806, 23.579], [2.754, 5.744, 17.212], [1.788, 9.555, 21.569], [8.237, 1.038, 19.41], [9.443, 4.305, 23.577], [7.99, 6.668, 17.623], [9.015, 7.499, 15.682], [9.758, 2.558, 21.761], [2.288, 3.169, 17.468], [5.991, 9.755, 17.844], [8.293, 9.553, 23.153], [9.763, 9.558, 21.764], [4.51, 2.553, 21.764], [4.842, 0.884, 18.011], [5.438, 5.951, 18.022], [7.037, 6.056, 21.568], [9.761, 6.056, 21.758], [0.896, 8.864, 17.571], [9.765, 7.724, 18.38], [8.386, 4.322, 19.133], [1.229, 4.569, 16.445], [8.292, 2.555, 23.154], [4.512, 9.552, 21.761], [7.038, 9.55, 21.57], [7.002, 4.307, 23.524], [1.751, 7.804, 23.521], [10.415, 7.751, 14.19], [1.788, 6.052, 21.565], [1.842, 9.475, 19.385], [0.558, 8.009, 19.926], [4.512, 6.053, 21.761], [0.376, 0.809, 22.054], [5.786, 0.851, 19.898], [5.895, 7.882, 19.729], [6.031, 4.386, 20.004], [7.376, 9.644, 19.461], [4.192, 4.337, 17.836], [9.443, 7.804, 23.574], [3.559, 3.624, 19.576], [0.379, 7.804, 22.049], [5.63, 7.803, 22.054], [3.043, 6.052, 23.15], [3.042, 2.555, 23.152], [4.192, 7.802, 23.578], [6.999, 6.128, 19.45], [3.043, 9.552, 23.152], [7.035, 2.554, 21.571], [6.999, 0.804, 23.524], [5.127, 7.901, 17.59], [2.147, 2.919, 13.709], [7.851, 7.267, 16.369], [2.737, 0.003, 15.34], [3.33, 8.926, 13.212], [3.053, 0.714, 18.804], [6.076, 8.816, 14.28], [9.945, 1.307, 17.995], [9.923, 9.89, 14.044], [6.63, 7.715, 16.022], [0.827, 6.518, 12.817], [9.061, 10.13, 15.996], [4.042, 8.05, 15.936], [4.487, 3.886, 15.875], [10.044, 4.268, 13.565]]}, "structure_after_r2SCAN": {"cell_angstrom": [10.5, 10.5, 29.0], "elements": "O O O Si O Si Si Si O O O O O O Si O Si Si O O O O O O Si O Si O O Si Si Si O Si O O O Si Si O O O O O O O O Si O O O Si O Si O O O O O O Si O Si O Si O Si O Si O Si O O O O O O O Hf O O O O O O Hf Hf Hf O Hf O Hf O O Hf O O O O O O O O O O Hf O O Hf O O O O Hf O Hf Hf O O O O Hf O Hf O O Hf O O O Hf Hf O O Hf Hf Hf Hf O Hf Hf O O Hf B B Ag Ag O Ag Ag O O O Ag O O Ag", "tags": "10100011111111100111100011000101010111110011101110101110000000100111000011211211212212221111122212121121122211221111222221211221111121222221222111111111111111", "positions_angstrom": [[6.666, 7.711, 11.526], [4.009, 0.845, 6.017], [4.513, 1.194, 10.932], [4.506, 9.771, 6.132], [3.148, 3.468, 6.484], [2.521, 4.906, 7.081], [3.3, 5.114, 10.068], [9.299, 2.943, 9.44], [5.362, 9.945, 12.647], [9.624, 5.421, 11.181], [8.685, 1.712, 13.461], [10.484, 0.748, 11.69], [1.794, 5.442, 10.565], [9.055, 7.658, 12.709], [10.165, 4.496, 18.466], [4.399, 2.02, 8.377], [7.486, 9.611, 6.324], [3.708, 2.062, 9.916], [0.272, 5.915, 17.942], [2.242, 1.384, 10.249], [6.734, 1.588, 11.8], [7.993, 0.663, 6.182], [10.472, 0.589, 6.567], [8.596, 8.468, 5.909], [5.763, 0.326, 11.378], [6.983, 5.446, 10.501], [9.773, 7.464, 6.465], [3.448, 8.718, 5.421], [9.188, 4.302, 8.594], [4.724, 2.655, 14.934], [3.411, 1.947, 7.08], [8.165, 4.656, 11.256], [0.634, 7.739, 5.576], [1.027, 1.882, 11.166], [2.069, 1.305, 7.738], [3.518, 2.531, 13.793], [8.138, 9.989, 12.114], [8.156, 8.418, 11.637], [0.574, 6.299, 11.226], [8.221, 3.194, 10.571], [2.666, 6.396, 6.373], [0.243, 10.16, 8.962], [8.762, 8.566, 10.123], [3.666, 3.59, 10.441], [1.518, 2.701, 12.482], [9.349, 5.873, 6.392], [6.019, 9.907, 10.03], [9.346, 0.356, 12.794], [0.621, 7.731, 10.415], [8.902, 1.745, 8.46], [6.183, 2.509, 14.203], [9.834, 4.478, 7.106], [4.426, 6.07, 10.797], [7.278, 2.466, 13.026], [0.23, 2.849, 10.146], [1.863, 9.152, 7.261], [10.144, 7.732, 8.042], [6.03, 9.548, 5.551], [9.42, 3.087, 6.301], [0.948, 4.583, 7.255], [9.185, 1.55, 6.86], [3.348, 5.159, 8.438], [5.92, 6.675, 10.499], [7.209, 9.273, 7.886], [2.166, 7.961, 6.147], [4.51, 1.348, 15.922], [10.206, 8.621, 9.393], [7.762, 4.077, 12.768], [1.078, 0.036, 7.622], [4.611, 9.432, 7.73], [5.838, 8.989, 8.684], [5.655, 7.423, 9.073], [5.957, 2.802, 17.824], [1.142, 6.526, 15.424], [2.022, 4.455, 23.382], [1.598, 3.768, 14.546], [8.661, 7.903, 19.731], [4.461, 0.946, 23.432], [2.267, 2.656, 19.296], [10.364, 3.627, 17.089], [2.057, 2.708, 21.425], [1.006, 0.88, 19.706], [2.021, 0.955, 23.378], [7.274, 7.949, 23.382], [3.553, 8.599, 18.248], [5.899, 4.449, 21.908], [0.65, 4.451, 21.906], [8.567, 6.198, 23.006], [0.673, 3.984, 19.63], [7.31, 2.77, 19.376], [8.972, 9.54, 17.825], [2.465, 7.81, 16.416], [1.829, 8.842, 14.661], [4.464, 4.448, 23.432], [5.898, 0.947, 21.909], [9.711, 0.95, 23.434], [3.013, 5.905, 17.112], [2.059, 9.699, 21.424], [8.486, 1.184, 19.212], [9.714, 4.45, 23.432], [8.248, 6.752, 17.524], [9.268, 7.618, 15.623], [10.03, 2.702, 21.616], [2.547, 3.306, 17.356], [6.242, 9.904, 17.683], [8.565, 9.697, 23.008], [10.035, 9.703, 21.618], [4.782, 2.697, 21.619], [5.08, 1.008, 17.893], [5.693, 6.101, 17.886], [7.309, 6.2, 21.423], [10.033, 6.2, 21.613], [1.129, 9.029, 17.45], [10.029, 7.854, 18.273], [8.638, 4.452, 19.003], [1.499, 4.725, 16.347], [8.564, 2.7, 23.009], [4.783, 9.696, 21.616], [7.31, 9.694, 21.425], [7.273, 4.452, 23.379], [2.023, 7.948, 23.376], [10.598, 7.844, 14.114], [2.06, 6.196, 21.42], [2.079, 9.65, 19.253], [0.83, 8.156, 19.791], [4.784, 6.197, 21.616], [0.648, 0.953, 21.909], [6.05, 0.987, 19.757], [6.156, 8.034, 19.567], [6.271, 4.519, 19.841], [7.623, 9.782, 19.318], [4.461, 4.491, 17.744], [9.715, 7.948, 23.428], [3.776, 3.843, 19.477], [0.65, 7.949, 21.904], [5.902, 7.947, 21.909], [3.314, 6.197, 23.004], [3.313, 2.699, 23.007], [4.463, 7.947, 23.432], [7.249, 6.255, 19.314], [3.315, 9.696, 23.006], [7.307, 2.698, 21.426], [7.27, 0.948, 23.379], [5.368, 8.048, 17.458], [2.248, 3.008, 13.616], [8.101, 7.367, 16.294], [2.632, 0.28, 15.401], [3.505, 9.199, 13.313], [3.323, 0.877, 18.748], [6.338, 8.961, 14.249], [10.249, 1.42, 17.82], [10.05, 9.959, 13.924], [6.885, 7.815, 15.932], [0.903, 6.528, 12.776], [9.225, 10.263, 15.881], [4.271, 8.201, 15.794], [4.633, 4.021, 15.741], [10.101, 4.346, 13.597]]}, "run_times": ["melt and quench of 2 cells with the learned potential PET-MAD, 64 runs (158 atoms): 3,214 to 6,331 s each on 4 vCPUs (AMD EPYC, Intel Xeon).", "r²SCAN relaxation, 126 runs (158 atoms): 135 to 856 s each on 16 vCPUs (AMD EPYC, Intel Xeon).", "HSE06 single point, 4 runs (158 atoms): 378 to 540 s each on 16 vCPUs (AMD EPYC)."]}